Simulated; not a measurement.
{"guest": "Rh", "face": "Ru(10-15)", "about": "Rh in place of Ru, from the face inwards. That bears on whether it gathers at the face of a growing film of Ru, or is buried in it. The face was cut from the crystal with a = 2.71, c = 4.28 Å. It has narrow (0001) terraces, between steps of both close-packed sorts.", "method": "Plane-wave PAW DFT in VASP 6.6.1, with its usual datasets at 450 eV. rev-vdW-DF2 made the structures, from the proposals of the learned potential PET-MAD. RPBE, BEEF-vdW and r²SCAN+rVV10 are single points on those, with all lengths scaled to each one's own lattice. The face is an ideal one, in a small cell with no other defect, and energies are electronic unless they say otherwise. The slab is Ru78, 9.6 Å thick with its lowest 21 atoms held, in a cell of 1.01 nm² by 23.3 Å. Its k-mesh is 2×3 shifted for structures and 3×4 shifted for energies, which are extrapolated from a Gaussian smearing of 0.2 eV, and have a dipole correction. The slab's runs have no spin, and each state was tested for a magnet from one start in rev-vdW-DF2. Against rev-vdW-DF2's, lengths are +0.9% in RPBE, +0.8% in BEEF-vdW, -0.3% in r²SCAN+rVV10. The guest is counted from solid Rh, and the atom that it replaces from solid Ru.", "search": "One Ru atom was replaced in each of 4 of its planes. At each site, PET-MAD relaxed 32 starts up to 1.5 Å off the site, and DFT the lowest one or two that stayed within 2.4 Å of it and left the other atoms on theirs. Any structure in which whole planes of the film had slid was set aside, even if lower, since these values are for the unfaulted film. The guest may be lower between the atoms, on top of the face, or where a neighbour has filled the site, none of which is sought here, and nor is any barrier.", "known_errors": ["Our check against measurements, mostly quoted ones, had only lone atoms in pure metals, with no halogen and only two on a lattice site. It added the interstitials' zero-point energies. For the deepest H's energy against the enthalpy of solution in the bulk, in 14 cases (H), rev-vdW-DF2 was off by a mean 0.11 eV (24% of their mean size), and by 21% in the changes between them, which met our mark. The first figure is 42% in RPBE, 52% in BEEF-vdW and 23% in r²SCAN+rVV10. For the face's state against the deepest, beside the enthalpy of segregation, in 15 cases (C, S, Si and H), rev-vdW-DF2 was off by a mean 0.29 eV (23% of their mean size), and by 56% in the changes between them, which missed our mark. The first figure is 25% in RPBE, 25% in BEEF-vdW and 30% in r²SCAN+rVV10. Those on a lattice site were off by 0.70 eV (50%) and 0.75 eV (79%), against measurements that we had marked beforehand as weak.", "In random samples, the differences between a case's states and tops moved by a mean 0.01 eV (1% of their mean size) and at most 0.10 eV, in 174 cases, with two more k-points each way in rev-vdW-DF2. Lone atoms' formation energies then moved by a mean 0.01 eV (1% of their mean size) and at most 0.14 eV, in 171 cases. The Bader charges' grid wasn't tested.", "Our DFT code, a second code with its own datasets, differed on the energies between states and tops by a mean 0.02 eV (1% of their mean size) and at most 0.14 eV, in 122 cases, and in r²SCAN+rVV10 by a mean 0.02 eV (1% of their mean size) and at most 0.15 eV, in 122 cases. It didn't repeat the formation energies.", "On lattice sites, a larger slab moved those differences in rev-vdW-DF2 by a mean 0.11 eV (13% of their mean size) and at most 0.53 eV, in 18 cases, and the formation energies by a mean 0.09 eV (5% of their mean size) and at most 0.59 eV, in 20 cases.", "Between the atoms, a larger slab moved those differences in rev-vdW-DF2 by a mean 0.08 eV (4% of their mean size) and at most 0.37 eV, in 9 cases, and the formation energies by a mean 0.05 eV (4% of their mean size) and at most 0.20 eV, in 9 cases.", "With three times the starts, on the same potential, 1 of 119 states and 1 of 15 tops were new or over 0.05 eV lower."], "sites": [{"site_under_the_outermost_atoms_Å": 0.0, "the_guest_lies": "in the site", "formation_energy_eV": {"rev-vdW-DF2": -0.44, "RPBE": -0.45, "BEEF-vdW": -0.46, "r²SCAN+rVV10": -0.44, "range": "0.02 eV, 4% of their mean size", "signs": "agree"}, "energy_over_that_at_3.9_Å_eV": {"rev-vdW-DF2": -0.43, "RPBE": -0.44, "BEEF-vdW": -0.46, "r²SCAN+rVV10": -0.42, "range": "0.04 eV, 9% of their mean size", "signs": "agree"}, "in_rev-vdW-DF2": {"move_off_the_site_Å": 0.06, "height_over_the_clean_face's_outermost_atoms_Å": 0.06, "nearest_neighbours_Å": {"Ru": [2.56, 2.65, 2.65, 2.65, 2.65, 2.73, 2.73]}, "bader_charge_e": -0.23, "largest_move_of_a_film_atom_Å": 0.03, "it_and_its_neighbours_Å": "Rh 0.00 0.00 0.06; Ru 0.67 0.07 -2.41; Ru -1.70 1.18 -1.60; Ru -1.41 -1.52 -1.60; Ru 2.26 -1.13 -0.76; Ru 1.96 1.59 -0.76; Ru -0.30 2.71 -0.01; Ru 0.29 -2.71 -0.01"}}, {"site_under_the_outermost_atoms_Å": 0.8, "the_guest_lies": "in the site", "formation_energy_eV": {"rev-vdW-DF2": -0.23, "RPBE": -0.22, "BEEF-vdW": -0.23, "r²SCAN+rVV10": -0.22, "range": "0.01 eV, 4% of their mean size", "signs": "agree"}, "energy_over_that_at_3.9_Å_eV": {"rev-vdW-DF2": -0.21, "RPBE": -0.21, "BEEF-vdW": -0.23, "r²SCAN+rVV10": -0.2, "range": "0.03 eV, 14% of their mean size", "signs": "agree"}, "in_rev-vdW-DF2": {"move_off_the_site_Å": 0.06, "height_over_the_clean_face's_outermost_atoms_Å": -0.7, "nearest_neighbours_Å": {"Ru": [2.63, 2.63, 2.63, 2.63, 2.64, 2.71, 2.71, 2.72, 2.72]}, "bader_charge_e": -0.21, "largest_move_of_a_film_atom_Å": 0.02, "it_and_its_neighbours_Å": "Rh 0.00 0.00 -0.70; Ru -1.58 1.19 -2.43; Ru -1.29 -1.50 -2.43; Ru 0.74 0.08 -3.23; Ru -2.28 1.13 -0.01; Ru -1.98 -1.60 -0.01; Ru 2.35 -1.11 -1.48; Ru 2.05 1.59 -1.48; Ru -0.32 2.70 -0.75; Ru 0.26 -2.71 -0.75"}}, {"site_under_the_outermost_atoms_Å": 2.3, "the_guest_lies": "in the site", "formation_energy_eV": {"rev-vdW-DF2": 0.11, "RPBE": 0.13, "BEEF-vdW": 0.13, "r²SCAN+rVV10": 0.13, "range": "0.02 eV, 16% of their mean size", "signs": "agree"}, "energy_over_that_at_3.9_Å_eV": {"rev-vdW-DF2": 0.13, "RPBE": 0.14, "BEEF-vdW": 0.13, "r²SCAN+rVV10": 0.15, "range": "0.02 eV, 15% of their mean size", "signs": "agree"}, "in_rev-vdW-DF2": {"move_off_the_site_Å": 0.02, "height_over_the_clean_face's_outermost_atoms_Å": -2.32, "nearest_neighbours_Å": {"Ru": [2.57, 2.57, 2.6, 2.64, 2.64, 2.66, 2.71, 2.71, 2.72, 2.72, 2.73, 2.74]}, "bader_charge_e": -0.15, "largest_move_of_a_film_atom_Å": 0.02, "it_and_its_neighbours_Å": "Rh 0.00 0.00 -2.32; Ru 0.20 -1.36 -0.14; Ru -0.09 1.37 -0.14; Ru 2.15 0.23 -0.88; Ru -1.61 1.19 -4.04; Ru -1.32 -1.51 -4.04; Ru 0.74 0.08 -4.88; Ru 2.05 1.58 -3.10; Ru 2.35 -1.11 -3.10; Ru 0.30 -2.71 -2.30; Ru -0.29 2.71 -2.30; Ru -2.05 -1.59 -1.46; Ru -2.34 1.12 -1.46"}}, {"site_under_the_outermost_atoms_Å": 3.9, "the_guest_lies": "in the site", "formation_energy_eV": {"rev-vdW-DF2": -0.02, "RPBE": -0.01, "BEEF-vdW": 0.0, "r²SCAN+rVV10": -0.02, "range": "0.02 eV, of values near zero", "signs": "too near zero to tell"}, "in_rev-vdW-DF2": {"move_off_the_site_Å": 0.0, "height_over_the_clean_face's_outermost_atoms_Å": -3.88, "nearest_neighbours_Å": {"Ru": [2.65, 2.65, 2.67, 2.69, 2.69, 2.69, 2.71, 2.71, 2.72, 2.72, 2.73, 2.73]}, "bader_charge_e": -0.2, "largest_move_of_a_film_atom_Å": 0.02, "it_and_its_neighbours_Å": "Rh 0.00 0.00 -3.88; Ru -1.30 -1.51 -5.63; Ru -1.59 1.19 -5.63; Ru 2.22 0.24 -2.42; Ru 0.74 0.08 -6.46; Ru 0.14 -1.36 -1.56; Ru -0.16 1.36 -1.56; Ru -2.34 1.12 -3.10; Ru -2.05 -1.59 -3.10; Ru -0.29 2.71 -3.88; Ru 0.29 -2.71 -3.88; Ru 2.36 -1.11 -4.69; Ru 2.07 1.59 -4.69"}}], "run_times": ["rev-vdW-DF2 single points on a crystal at several volumes in VASP, 2 runs (1 to 2 atoms): 361 to 370 s each on 16 vCPUs (AMD EPYC).", "RPBE single points on a crystal at several volumes in VASP, 2 runs (1 to 2 atoms): 28 to 45 s each on 16 vCPUs (AMD EPYC, Intel Xeon).", "BEEF-vdW single points on a crystal at several volumes in VASP, 2 runs (1 to 2 atoms): 242 to 384 s each on 16 vCPUs (AMD EPYC, Intel Xeon).", "r²SCAN+rVV10 single points on a crystal at several volumes in VASP, 2 runs (1 to 2 atoms): 82 to 132 s each on 16 vCPUs (AMD EPYC).", "a search with the learned potential PET-MAD, 5 runs (78 atoms): 45 to 86 s each on 16 vCPUs (AMD EPYC, Intel Xeon).", "rev-vdW-DF2 relaxation of a slab in VASP, with the learned potential PET-MAD choosing the steps, 6 runs (78 atoms): 1,135 to 2,507 s each on 16 vCPUs (AMD EPYC, Intel Xeon).", "rev-vdW-DF2 single point on a slab in VASP, with Bader's charges by critic2, 5 runs (78 atoms): 1,188 to 2,181 s each on 16 vCPUs (AMD EPYC, Intel Xeon).", "RPBE, BEEF-vdW and r²SCAN+rVV10 single points on a slab in VASP, 5 runs (78 atoms): 4,716 to 9,181 s each on 16 vCPUs (AMD EPYC).", "rev-vdW-DF2 test for spin in VASP, 5 runs (78 atoms): 2,540 to 4,737 s each on 16 vCPUs (AMD EPYC, Intel Xeon)."]}